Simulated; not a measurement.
{"formula": "Sr2TeF2", "space_group": "I4/mmm", "property": "point defect", "of": {"defect": "interstitial H"}, "method": {"name": "DD-RSH-CAM supercell at one k-point, with the atoms held where r²SCAN left them after a search in PBEsol, and corrected for its size", "program": "VASP 6.6.1, with our DFT code for the band gap and the permittivities, and pydefect 0.10.1 for the correction", "known_error": "Hydrogen's levels were 0.13 eV from measured ones on average in eight semiconductors, though in wide gaps it came out deep where a shallow state is also seen."}, "notes": ["Charges from +1 to −1 were calculated, in a supercell of 60 atoms whose images lie 11.8 Å apart. There, at one mean-value k-point, away from Γ, VASP relaxed eleven defect structures with PBEsol, and then, with r²SCAN, the best at each charge that the defect held. A relaxation stops, often at its first step in the second functional, once it is predicted to gain under 4 meV more in the first or 8 meV in the second, and that gain is counted. One that runs out of steps may have up to 50 meV left. The size correction (after Kumagai and Oba) uses a static permittivity of 10.7 to 11.8 by axis.", "VASP then ran DD-RSH-CAM on four of the defect's structures and on the perfect cell, with the atoms held. Those are the states that were stable in r²SCAN or might become so, and the hybrid hasn't tested any other charge. The valence-band top is the perfect cell's highest level, moved by r²SCAN's step from its k-point to the true top, and the gap of 3.9 eV is DD-RSH-CAM's by our DFT code. These values leave out spin–orbit coupling, which narrows the ground state's gap by 0.04 eV. DD-RSH-CAM's share of exact exchange falls from 100% at short range to 24% at long range, which is the inverse of the crystal's electronic permittivity, and is half way between at 0.4 Å.", "Only its likeliest places were calculated, so a lower one may have been missed. Only the nearest neighbours are listed, so longer bonds may be left out.", "In our tests on seven alkali halides, DD-RSH-CAM's gap was within 0.45 eV of the measured one in five, and 0.8 and 1.3 eV too wide in the two fluorides. So this gap may be too wide, and levels may lie nearer one edge or both than is given.", "The remaining notes are on the crystal's structure and ground state.", "The gap in r²SCAN is typically 20 to 30% too narrow, by our tests."], "caution": "Some of these results are doubtful; see the notes after them.", "values": {"host_band_gap_eV": 3.89, "stable_charges": [1, -1], "transition_levels": [{"charges": "+1/-1", "above_valence_band_eV": 1.82, "below_conduction_band_eV": 2.07}]}, "structure": {"cell": {"a": 4.161, "c": 13.18}, "sites": [["Sr", "4e", 0, 0, 0.3534], ["Te", "2a", 0, 0, 0], ["F", "4d", 0, 0.5, 0.25]], "relaxed_in": "r²SCAN", "starting_structure": "a calculated one, made by putting other elements into a structure from the Materials Project or the Crystallography Open Database and relaxing it with the learned potential PET-OMat"}, "ground_state": {"method": "r²SCAN", "program": "our DFT code", "energy_above_hull_meV_per_atom": 16, "magnetic_order": "none"}, "notes_on_the_results": {"notes": ["As the Fermi level rises through the gap, the defect's charge goes from +1 to −1. (+1/−1) lies 1.82 eV above the valence-band top and 2.07 eV below the conduction-band bottom. It takes more than one electron at once (negative U), and there the charge 0 lies 0.19 eV higher.", "Counting from the valence-band top, the study from r²SCAN's energies, in HSE06's gap of 3.1 eV, has (+1/0) unsettled at 1.26 eV; (0/−1) at 1.58 eV. That puts (0/−1) 1.54 eV below HSE06's conduction-band bottom. That study's energy at a charge of 0 isn't plain r²SCAN's, whose self-interaction tends to spread a carrier. The trapped hole's energy is taken from its orbital, as calculated in the same structure without that carrier.", "At a charge of +1, it has 1 Te at 1.85 Å. At a charge of −1, it has 2 Sr at 2.03 Å.", "With self-interaction taken out, the study in r²SCAN traps a hole 1.58 eV from the valence-band top, at a charge of 0. Methods can differ by half an eV or more on such a carrier, even on one structure."]}, "run_times": {"this_property": ["Our DFT code, r²SCAN DFPT permittivity and Born charges with their ground state (5 atoms, 72 k-points, further k-points of its own for the field's response): 44 s on 4 vCPUs (Intel Xeon Platinum 8375C).", "Our DFT code, RPA@r²SCAN dielectric matrix at one q-point with its ground state (5 atoms, 9 k-points, 1,024 empty bands, 150 eV screening cutoff): 10 s on 16 vCPUs (Intel Xeon).", "Our DFT code, DD-RSH-CAM single point (5 atoms, 72 k-points): 16 s on 16 vCPUs (Intel Xeon).", "Our DFT code, r²SCAN single point (5 atoms, 72 k-points): 5 s on 4 vCPUs (Intel Xeon).", "Our DFT code, HSE06 single point (5 atoms, 72 k-points): 7 s on 16 vCPUs (AMD EPYC).", "Our DFT code, r²SCAN single point with band energies (5 atoms, 147 k-points, bands at 4 k-points): 6 s on 4 vCPUs (Intel Xeon).", "Our DFT code, r²SCAN DFPT Γ-point phonons, permittivity and Born charges with their ground state (5 atoms, 72 k-points, 243-point k-mesh for the density and further k-points of its own for the field's response): 68 s on 4 vCPUs (Intel Xeon).", "pydefect, finite-size charge corrections, 18 runs: 2 to 3 s each on 4 vCPUs, summing to 44 s.", "Its runs, timed or not, include those on the perfect crystal, and the semilocal search for the defect's structures."]}}